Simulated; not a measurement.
{"formula": "Sr2Sn", "space_group": "Pnma", "property": "effective masses", "method": {"name": "r²SCAN without spin–orbit coupling or phonons, as the bare bands' conductivity masses, averaged over each edge's carriers at 300 K", "program": "The DFT code and BoltzTraP2 26.3.1", "known_error": "In our tests against HSE06 with spin–orbit coupling, r²SCAN's mean masses were 8% off for the electrons of 12 semiconductors and 13% off for the holes of nine, which were mostly too light."}, "notes": ["A carrier's mass is the harmonic mean over directions.", "The distance to the next band is the least at one k-point, among the states within 0.1 eV of the edge.", "Spin–orbit coupling on its heavy atoms can change the masses markedly."], "caution": "The crystal's structure or ground state is in some doubt; see the notes after the results.", "values": {"electron_mass_mₑ": 0.25, "electron_masses_by_direction_mₑ": {"along b": 0.12, "along a": 0.55, "along c": 0.62}, "electron_density_of_states_mass_mₑ": 0.33, "effective_density_of_conduction_states_at_300_K_per_cm3": 4.7e+18, "conduction_bottom_at": "Γ", "distance_to_the_next_conduction_band_eV": 0.52, "hole_mass_mₑ": 0.5, "hole_masses_by_direction_mₑ": {"along a": 0.2, "along b": 1.8, "along c": 2.2}, "hole_density_of_states_mass_mₑ": 0.91, "effective_density_of_valence_states_at_300_K_per_cm3": 2.2e+19, "valence_top_at": "Γ", "distance_to_the_next_valence_band_eV": 0.11}, "structure": {"cell": {"a": 8.462, "b": 5.377, "c": 10.102}, "sites": [["Sr", "4c", 0.0205, 0.25, 0.1793], ["Sr", "4c", 0.1544, 0.25, 0.5745], ["Sn", "4c", 0.2518, 0.25, 0.8941]], "relaxed_in": "r²SCAN", "starting_structure": "a measured one from the Crystallography Open Database"}, "ground_state": {"method": "r²SCAN", "program": "dft", "energy_above_hull_meV_per_atom": 0, "magnetic_order": "none"}, "notes_on_the_results": {"notes": ["The remaining notes are on the crystal's structure and ground state.", "Learned potentials relaxed some other structures of this formula and put them higher, and DFT didn't calculate them, so one may still be lower.", "At its size, the gap in r²SCAN is typically 20 to 40% too narrow, by our tests, and can be under half the real one."]}, "run_times": {"this_property": ["r²SCAN single point with band energies, 6 runs (12 atoms, 54 k-points): from 9 s (bands at 30 k-points) to 25 s (bands at 320 k-points) on 16 vCPUs (AMD EPYC), summing to 1.8 min.", "BoltzTraP2, band interpolation and Boltzmann transport (12 atoms, 8 bands, 659 irreducible k-points): 13 s on 4 vCPUs (AMD EPYC).", "Together these used 29 vCPU-minutes."]}}